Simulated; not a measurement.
{"series": "Guests put into the same voids of amorphous Ta₄₀W₃₅Si₂₅, in which only the guest changes", "guest": "W", "host": "amorphous Ta₄₀W₃₅Si₂₅", "what": "One extra W atom, put in turn into each cell's roomiest void and the roomiest that lies 4.5 Å or more from that, and the lowest way that was found out of the place in which it comes to rest. That can be the site of a host atom, which it has pushed away. These are single hops, often uphill or with neighbours moving too, and not a path across the film.", "method": "Plane-wave PAW DFT in our DFT code, in neutral cells at the host's own lattice, with a Gaussian smearing of 0.1 eV and no vibrational terms. r²SCAN relaxed the atoms to about 0.025 eV/Å, and ran climbing-image elastic bands to 0.06, at the one k-point (¼, ¼, ¼) and without the program's default test that a top has only one unstable direction. Its energies are single points with a search for lower electronic states, on a shifted 2×2×2 mesh, with a smooth cutoff centred on 510 eV, and are extrapolated to no smearing. PBEsol and RPBE have the same structures, scaled to the host's volume in that functional, with no relaxation or search of their own, so a very low barrier can come out negative. They start from r²SCAN's state, or for a foreign guest from V to Ni afresh, with a moment on it.", "search": "The learned potential PET-MAD-S 1.6 let the guest fall, up to six times, to any lower state that it found within 2 Å or behind a barrier under 0.3 eV. It then pulled it in up to 16 directions until it rested in a well 2 Å or more away, and relaxed up to six of those paths. r²SCAN ran up to four of the lowest. From r²SCAN's start, another learned potential then made bands to up to 32 points around the guest, and r²SCAN ran up to three of the lowest. Where r²SCAN met a lower start, both searches proposed again from there, for up to six rounds in all. r²SCAN's lowest band from the last start that moves the guest 1.8 Å or more is given, with any that ends in a well preferred.", "definitions": "The solution energy is the cell's with the guest, less the host's and that of an atom of the guest's element. Where the host relaxed to a lower state once the guest was taken out, that state is the reference (host_settled_by_eV). The barrier is the path's top over its start, and the top over the element is the sum of those two. Any settling of the glass along the path counts in its top and end. An element's reference is its crystal, relaxed in each functional: body-centred cubic W. A rate is (kT/h) exp(−barrier/kT), with that prefactor assumed, for a guest that is already at the start. It ignores the hop back, and so is no rate of diffusion. Neighbours lie within 0.45 Å of the sum of the two covalent radii. Charges and volumes are Bader's, and are null where the program warned of unstable basins at or beside the guest, and for Be, whose charges proved erratic. Moments are Hirshfeld's, and in a host that is otherwise no magnet a small one on the cell alone may be an artefact. atoms_near lists those within 3.6 Å of the guest, by their x, y and z from it in Å. band is at the one k-point, and gives each image's distance of the guest from its start in Å, and its energy in eV. Of the other bands, an unfinished one was usually stopped as too high, so its top is no saddle, and one to no well ends under 0.05 eV below its top. band's_warnings are the program's own codes. estimated_change_at_a_relaxed_volume_eV comes from the pressures and the bulk modulus, and isn't included in any value.", "lab_check": "This missed its check. It rests on three loose measurements of Cu's activation energy, with a mark of 25% on average. The last probably includes the energy of solution, and our mean top over the element is 58% under it. We found no value that we could use for amorphous Ta–N, Ta–Si–N, Ti–Si–N, W–N or a carbide. In 32 scored cases in metallic glasses the same barrier was on average 53% off, and too low in all. So these single hops' barriers and rates shouldn't be taken for those of long-range diffusion. No solution energy was checked.", "known_errors": "Sites differ, so in nitrides and carbides a case's mean solution energy has a standard error of about 0.24 eV (34% of its typical size), and its mean barrier one of 0.23 eV (18%). In other hosts those are 0.16 eV (26%) and 0.18 eV (16%). A missed path leaves a barrier too high, and a missed site leaves a solution energy too high and usually its barrier too low. A settling of the glass that no run exposed counts as binding, and leaves a solution energy too low. The later rounds of the search lowered the first round's top by over 0.1 eV in 161 of 791 voids. In 5% of hops the motion across the top is chiefly the host's, so the barrier of the guest's own step may differ. In 15 cases, a search twice as hard from another seed moved 90 solution energies by a mean of 0.24 eV (31% of their mean size): 22 down and 14 up by over 0.1 eV, and at worst by 2.0. It moved 88 barriers by a mean of 0.29 eV (22% of their mean size): 22 down and 24 up by over 0.1 eV, and at worst by 2.5. It moved those 15 cases' mean barriers by a mean of 0.16 eV (12% of their mean size). Going from the one k-point to the mesh moved 1309 barriers of voids and vacancies by a mean of 0.05 eV (5% of their mean size), and a 3×3×3 mesh then moved 16 voids' barriers by a mean of 0.02 eV (1% of their mean size). VASP's r²SCAN, on the same structures, differed from 23 barriers by a mean of 0.005 eV (0.5% of their mean size). The test of a top's order left 13 voids' barriers unchanged, 12 of them in metallic glasses. Three more, in trial cells of nitrides, gave no comparison, as the repeat found a lower start. No larger cell was tried.", "the_host": {"cells": "3 periodic cells with no surface, chosen from four or five for a low energy and no strong Bragg peak, though so small a cell can be partly ordered or demixed. Learned potentials quenched them from the melt (NEP89, under 1 GPa, at about 4 and 60 K/ps). The learned PET-MAD-S 1.6 annealed each briefly and kept whichever of 570 or more local disturbances, swaps of unlike atoms among them, lowered it, and r²SCAN relaxed it to about zero stress. Such a glass can still settle further, and a deposited film can be more porous, less pure or crystalline.", "atoms_in_a_cell": {"Si": 25, "Ta": 40, "W": 35}, "in_r²SCAN_without_spin": {"density_g_cm3": 14.7, "one_cell's_rough_bulk_modulus_GPa": 240, "states_at_the_Fermi_level_per_eV_and_atom": 0.52, "mean_Bader_charges_e": {"Si": -0.92, "Ta": 0.78, "W": -0.23}}}, "over_the_voids": {"solution_energy_eV": {"count": 6, "r²SCAN's_range": [1.02, 2.25], "r²SCAN's_standard_error": 0.19, "methods'_agreement_beyond_0.05_eV": {"on_each_member's_sign": {"agree": 6, "disagree": 0}, "on_each_pair's_order": {"agree": 10, "disagree": 1, "too_close_to_tell": 4}}}, "barrier_eV": {"count": 6, "r²SCAN's_range": [0.77, 1.52], "r²SCAN's_standard_error": 0.12, "methods'_agreement_beyond_0.05_eV": {"on_each_member's_sign": {"agree": 6, "disagree": 0}, "on_each_pair's_order": {"agree": 10, "disagree": 1, "too_close_to_tell": 4}}}, "top_over_the_element_eV": {"count": 6, "r²SCAN's_range": [1.8], "r²SCAN's_standard_error": 0.28, "methods'_agreement_beyond_0.05_eV": {"on_each_member's_sign": {"agree": 6, "disagree": 0}, "on_each_pair's_order": {"agree": 14, "disagree": 0, "too_close_to_tell": 1}}}}, "voids": [{"cell": 1, "doubts": ["Some of these results are doubtful; see the notes after them."], "solution_energy_eV": {"r²SCAN": 1.02, "PBEsol": 1.05, "RPBE": 0.98}, "barrier_eV": {"r²SCAN": 0.77, "PBEsol": 0.73, "RPBE": 0.8}, "top_over_the_element_eV": {"r²SCAN": 1.8, "PBEsol": 1.79, "RPBE": 1.78}, "end_over_start_eV": {"r²SCAN": 0.75, "PBEsol": 0.65, "RPBE": 0.66}, "log10_of_the_hop's_rate_per_s": {"100 °C": {"r²SCAN": 2.4, "PBEsol": 3.0, "RPBE": 2.1, "spread": 0.9}, "400 °C": {"r²SCAN": 7.3, "PBEsol": 7.6, "RPBE": 7.2, "spread": 0.4}}, "in_r²SCAN": {"start's_distance_from_the_void_Å": 0.9, "at_the_start": {"neighbours": {"Si": {"count": 3, "shortest_Å": 2.4, "mean_Å": 2.63}, "Ta": {"count": 7, "shortest_Å": 2.61, "mean_Å": 3.17}, "W": {"count": 4, "shortest_Å": 2.7, "mean_Å": 2.9}}, "charge_e": -0.27, "volume_Å³": 17.4, "moment_μB": 0.0}, "host_atoms_displaced_over_1_Å_at_the_start": {"Si": 1, "Ta": 2}, "rise_in_the_cell's_pressure_on_insertion_GPa": 2.05, "estimated_change_at_a_relaxed_volume_eV": {"solution_energy": -0.09, "barrier": -0.04}, "at_the_top": {"neighbours": {"Si": {"count": 3, "shortest_Å": 2.45, "mean_Å": 2.63}, "Ta": {"count": 7, "shortest_Å": 2.54, "mean_Å": 3.14}, "W": {"count": 3, "shortest_Å": 2.51, "mean_Å": 2.72}}, "charge_e": -0.38, "volume_Å³": 17.5, "moment_μB": 0.0, "atoms_near": "Si 1.33 2.05 0.09; W -2.48 0.06 -0.35; Si -1.31 -2.15 -0.08; Ta 2.38 -0.52 0.73; W -0.86 0.56 -2.46; Ta 1.03 -1.51 -2.05; Ta -0.50 -1.42 2.40; Si -1.83 0.79 2.12; W 0.97 1.28 2.51; Ta -1.32 2.68 0.22; Ta 2.60 0.96 -2.02"}, "moving_most_across_the_top": "Si, 2.5 Å from the guest", "at_the_end": {"neighbours": {"Si": {"count": 3, "shortest_Å": 2.52, "mean_Å": 2.55}, "Ta": {"count": 6, "shortest_Å": 2.6, "mean_Å": 2.97}, "W": {"count": 4, "shortest_Å": 2.96, "mean_Å": 3.4}}, "charge_e": -0.26, "volume_Å³": 18.5, "moment_μB": 0.0}, "jump_Å": 2.96, "neighbours_left_behind": 8, "other_atoms_that_moved_over_1_Å": ["Si 1.9", "Ta 1.3", "Si 1.2", "Ta 1.1"], "band": [[0.0, 0.0], [0.7, 0.42], [0.8, 0.39], [1.0], [1.9, 0.87], [3.2, 0.28], [3.0, 0.6]], "band's_warnings": ["neb_end_point"], "other_bands'_tops_eV": ["0.93", "2.26 (unfinished)", "2.55 (unfinished)"], "moved_with_spin": false, "rise_in_the_cell's_pressure_from_start_to_top_GPa": 0.44}, "notes_on_the_results": {"doubts": ["The end lies under 0.05 eV below the top, on the band or in the single points, so the guest may fall straight back."]}}, {"cell": 1, "doubts": ["Some of these results are doubtful; see the notes after them."], "solution_energy_eV": {"r²SCAN": 1.23, "PBEsol": 1.21, "RPBE": 1.19}, "barrier_eV": {"r²SCAN": 1.06, "PBEsol": 0.96, "RPBE": 1.0}, "top_over_the_element_eV": {"r²SCAN": 2.28, "PBEsol": 2.17, "RPBE": 2.19}, "end_over_start_eV": {"r²SCAN": -1.22, "PBEsol": -1.2, "RPBE": -1.01}, "log10_of_the_hop's_rate_per_s": {"100 °C": {"r²SCAN": -1.4, "PBEsol": -0.1, "RPBE": -0.6, "spread": 1.3}, "400 °C": {"r²SCAN": 5.2, "PBEsol": 5.9, "RPBE": 5.7, "spread": 0.7}}, "in_r²SCAN": {"start's_distance_from_the_void_Å": 0.7, "at_the_start": {"neighbours": {"Si": {"count": 3, "shortest_Å": 2.36, "mean_Å": 2.42}, "Ta": {"count": 4, "shortest_Å": 2.51, "mean_Å": 2.81}, "W": {"count": 5, "shortest_Å": 2.82, "mean_Å": 2.99}}, "charge_e": -0.39, "volume_Å³": 16.4, "moment_μB": 0.0, "atoms_near": "Si -0.02 -1.47 1.84; Si -1.02 -1.53 -1.51; Si -0.56 2.40 0.50; Ta 1.47 1.66 -1.18; Ta -1.91 1.15 -1.58; W 1.87 -1.27 -1.69; W -2.15 0.79 1.65; Ta 2.53 -0.82 1.24; W 0.31 1.07 2.75; W -2.48 -1.63 0.73; Ta 0.54 -3.01 -0.17; Si 2.37 1.80 1.28; W -0.04 -0.08 -3.29"}, "host_atoms_displaced_over_1_Å_at_the_start": {}, "rise_in_the_cell's_pressure_on_insertion_GPa": 2.14, "estimated_change_at_a_relaxed_volume_eV": {"solution_energy": -0.1, "barrier": -0.01}, "at_the_top": {"neighbours": {"Si": {"count": 3, "shortest_Å": 2.37, "mean_Å": 2.46}, "Ta": {"count": 4, "shortest_Å": 2.55, "mean_Å": 2.83}, "W": {"count": 5, "shortest_Å": 2.81, "mean_Å": 2.97}}, "charge_e": -0.35, "volume_Å³": 16.5, "moment_μB": 0.0}, "moving_most_across_the_top": "Si, 5.4 Å from the guest", "at_the_end": {"neighbours": {"Si": {"count": 4, "shortest_Å": 2.5, "mean_Å": 2.77}, "Ta": {"count": 6, "shortest_Å": 2.7, "mean_Å": 2.89}, "W": {"count": 3, "shortest_Å": 2.65, "mean_Å": 2.97}}, "charge_e": -0.24, "volume_Å³": 17.3, "moment_μB": 0.0}, "jump_Å": 2.88, "neighbours_left_behind": 6, "other_atoms_that_moved_over_1_Å": ["Ta 1.9", "Si 1.8", "Ta 1.4", "Si 1.1", "W 1.1", "W 1.0"], "band": [[0.0, 0.0], [0.0, 0.2], [0.1, 0.39], [0.1, 1.03], [0.1, 0.51], [0.3, 0.4], [0.6, 0.32], [1.6, 0.24], [2.4, 0.01], [2.8, -0.89], [2.9, -1.18]], "other_bands'_tops_eV": ["1.55", "1.84", "1.73 (unfinished)", "2.50 (unfinished)"], "moved_with_spin": false, "rise_in_the_cell's_pressure_from_start_to_top_GPa": 0.08}, "notes_on_the_results": {"doubts": ["The motion across the top is chiefly that of other atoms, so the barrier of the hopping atom's own step may differ."]}}, {"cell": 2, "solution_energy_eV": {"r²SCAN": 1.74, "PBEsol": 1.72, "RPBE": 1.65}, "barrier_eV": {"r²SCAN": 1.52, "PBEsol": 1.46, "RPBE": 1.36}, "top_over_the_element_eV": {"r²SCAN": 3.26, "PBEsol": 3.17, "RPBE": 3.02}, "end_over_start_eV": {"r²SCAN": 1.04, "PBEsol": 0.9, "RPBE": 0.87}, "log10_of_the_hop's_rate_per_s": {"100 °C": {"r²SCAN": -7.6, "PBEsol": -6.8, "RPBE": -5.5, "spread": 2.1}, "400 °C": {"r²SCAN": 1.8, "PBEsol": 2.2, "RPBE": 3.0, "spread": 1.2}}, "in_r²SCAN": {"start's_distance_from_the_void_Å": 0.7, "at_the_start": {"neighbours": {"Si": {"count": 2, "shortest_Å": 2.38, "mean_Å": 2.49}, "Ta": {"count": 5, "shortest_Å": 2.53, "mean_Å": 2.85}, "W": {"count": 5, "shortest_Å": 2.45, "mean_Å": 2.92}}, "charge_e": -0.53, "volume_Å³": 16.9, "moment_μB": 0.0}, "host_atoms_displaced_over_1_Å_at_the_start": {}, "rise_in_the_cell's_pressure_on_insertion_GPa": 2.42, "estimated_change_at_a_relaxed_volume_eV": {"solution_energy": -0.12, "barrier": -0.08}, "at_the_top": {"neighbours": {"Si": {"count": 1, "shortest_Å": 2.61, "mean_Å": 2.61}, "Ta": {"count": 4, "shortest_Å": 2.5, "mean_Å": 2.96}, "W": {"count": 5, "shortest_Å": 2.47, "mean_Å": 2.62}}, "charge_e": -0.39, "volume_Å³": 17.2, "moment_μB": 0.0, "atoms_near": "W 0.89 1.02 2.07; Ta 0.73 -1.12 -2.11; W 2.05 -1.50 0.51; Si -1.75 0.12 -1.93; W -2.21 -0.10 1.41; W 0.20 1.76 -1.96; W -1.77 2.11 -0.19; Ta -0.32 -2.19 1.90; Ta 2.70 1.14 -0.53; Ta 0.67 3.34 0.46"}, "moving_most_across_the_top": "the guest", "at_the_end": {"neighbours": {"Si": {"count": 1, "shortest_Å": 2.65, "mean_Å": 2.65}, "Ta": {"count": 5, "shortest_Å": 2.8, "mean_Å": 3.01}, "W": {"count": 7, "shortest_Å": 2.62, "mean_Å": 2.95}}, "charge_e": -0.09, "volume_Å³": 17.8, "moment_μB": 0.0}, "jump_Å": 2.46, "neighbours_left_behind": 5, "other_atoms_that_moved_over_1_Å": ["W 2.5", "Si 1.8", "W 1.2"], "band": [[0.0, 0.0], [0.2, 0.36], [0.5, 0.84], [1.4, 1.62], [1.8, 1.44], [1.9, 1.18], [1.9, 1.06], [2.0, 1.01], [2.0, 1.32], [2.3, 1.43], [2.5, 1.09]], "band's_warnings": ["neb_end_point"], "other_bands'_tops_eV": ["2.06 (unfinished)", "3.39 (unfinished)", "2.38 (unfinished)"], "moved_with_spin": false, "rise_in_the_cell's_pressure_from_start_to_top_GPa": 0.72}}, {"cell": 2, "took_the_site_of_a_host_atom": "Si", "solution_energy_eV": {"r²SCAN": 2.25, "PBEsol": 2.16, "RPBE": 2.06}, "end_over_start_eV": {"RPBE": 1.11}, "log10_of_the_hop's_rate_per_s": {"100 °C": {"r²SCAN": -6.7, "PBEsol": -5.7, "RPBE": -5.8, "spread": 1.0}, "400 °C": {"r²SCAN": 2.3, "PBEsol": 2.8, "RPBE": 2.8, "spread": 0.5}}, "in_r²SCAN": {"start's_distance_from_the_void_Å": 1.8, "at_the_start": {"neighbours": {"Si": {"count": 2, "shortest_Å": 2.41, "mean_Å": 2.6}, "Ta": {"count": 7, "shortest_Å": 2.69, "mean_Å": 2.9}, "W": {"count": 3, "shortest_Å": 2.57, "mean_Å": 3.04}}, "charge_e": -0.49, "volume_Å³": 18.5, "moment_μB": 0.0}, "host_atoms_displaced_over_1_Å_at_the_start": {"Si": 1}, "rise_in_the_cell's_pressure_on_insertion_GPa": 2.59, "estimated_change_at_a_relaxed_volume_eV": {"solution_energy": -0.14, "barrier": -0.05}, "at_the_top": {"neighbours": {"Si": {"count": 2, "shortest_Å": 2.45, "mean_Å": 2.57}, "Ta": {"count": 7, "shortest_Å": 2.56, "mean_Å": 3.12}, "W": {"count": 3, "shortest_Å": 2.4, "mean_Å": 2.92}}, "charge_e": -0.28, "volume_Å³": 18.5, "moment_μB": 0.0}, "moving_most_across_the_top": "the guest", "at_the_end": {"neighbours": {"Si": {"count": 3, "shortest_Å": 2.45, "mean_Å": 2.59}, "Ta": {"count": 5, "shortest_Å": 2.46, "mean_Å": 2.94}, "W": {"count": 3, "shortest_Å": 2.4, "mean_Å": 2.66}}, "charge_e": -0.38, "volume_Å³": 16.6, "moment_μB": 0.0}, "jump_Å": 2.01, "neighbours_left_behind": 5, "other_atoms_that_moved_over_1_Å": ["Si 1.6", "W 1.2"], "band": [[0.0, 0.0], [0.1, 0.06], [0.3, 0.33], [0.5, 0.65], [0.8, 0.68], [1.0, 0.65], [0.96], [1.5, 1.57], [1.9, 1.28], [2.0, 1.16]], "other_bands'_tops_eV": ["1.58", "1.75", "0.91 (to no well)", "2.50 (unfinished)", "2.69 (unfinished)"], "moved_with_spin": false, "rise_in_the_cell's_pressure_from_start_to_top_GPa": 0.4}}, {"cell": 3, "doubts": ["Some of these results are doubtful; see the notes after them."], "solution_energy_eV": {"r²SCAN": 1.35, "PBEsol": 1.07, "RPBE": 1.24}, "barrier_eV": {"r²SCAN": 1.29, "PBEsol": 1.36, "RPBE": 1.29}, "top_over_the_element_eV": {"r²SCAN": 2.64, "PBEsol": 2.43, "RPBE": 2.53}, "end_over_start_eV": {"r²SCAN": 0.35, "PBEsol": 0.54, "RPBE": 0.39}, "log10_of_the_hop's_rate_per_s": {"100 °C": {"r²SCAN": -4.5, "PBEsol": -5.5, "RPBE": -4.5, "spread": 1.0}, "400 °C": {"r²SCAN": 3.5, "PBEsol": 3.0, "RPBE": 3.5, "spread": 0.5}}, "host_settled_by_eV": {"r²SCAN": 0.33}, "in_r²SCAN": {"start's_distance_from_the_void_Å": 1.2, "at_the_start": {"neighbours": {"Si": {"count": 3, "shortest_Å": 2.65, "mean_Å": 2.72}, "Ta": {"count": 5, "shortest_Å": 2.56, "mean_Å": 2.73}, "W": {"count": 2, "shortest_Å": 2.73, "mean_Å": 2.95}}, "charge_e": -0.5, "volume_Å³": 18.6, "moment_μB": 0.0}, "host_atoms_displaced_over_1_Å_at_the_start": {"Ta": 1}, "rise_in_the_cell's_pressure_on_insertion_GPa": 1.66, "estimated_change_at_a_relaxed_volume_eV": {"solution_energy": -0.08, "barrier": -0.01}, "at_the_top": {"neighbours": {"Si": {"count": 2, "shortest_Å": 2.35, "mean_Å": 2.43}, "Ta": {"count": 7, "shortest_Å": 2.53, "mean_Å": 3.1}, "W": {"count": 2, "shortest_Å": 2.7, "mean_Å": 2.72}}, "charge_e": -0.45, "volume_Å³": 19.0, "moment_μB": 0.0, "atoms_near": "Si 2.01 0.68 1.01; Si -2.23 0.50 -1.06; Ta -1.85 -1.44 0.94; Ta 2.02 -0.47 -1.56; W -0.81 -1.09 -2.33; W -1.86 1.66 1.15; Ta 0.17 0.14 2.94; Ta 1.27 2.41 -1.27; Ta 0.58 2.83 1.72"}, "moving_most_across_the_top": "the guest", "at_the_end": {"neighbours": {"Si": {"count": 2, "shortest_Å": 2.42, "mean_Å": 2.47}, "Ta": {"count": 6, "shortest_Å": 2.59, "mean_Å": 2.97}, "W": {"count": 3, "shortest_Å": 2.53, "mean_Å": 2.75}}, "charge_e": -0.48, "volume_Å³": 17.8, "moment_μB": 0.0}, "jump_Å": 2.5, "neighbours_left_behind": 4, "other_atoms_that_moved_over_1_Å": ["Si 2.4", "Ta 1.4"], "band": [[0.0, 0.0], [0.2, 0.04], [0.4, 0.14], [0.5, 0.31], [0.5, 0.31], [0.6, 0.34], [0.9, 0.48], [0.71], [1.7], [2.4, 0.38], [2.5, 0.31]], "other_bands'_tops_eV": ["1.24", "1.62", "1.64", "1.68 (unfinished)", "1.95 (unfinished)", "1.96 (unfinished)"], "moved_with_spin": false, "rise_in_the_cell's_pressure_from_start_to_top_GPa": 0.13}, "notes_on_the_results": {"doubts": ["The host settled by 0.3 eV around this guest, so its cell is no longer quite the one that other guests met."]}}, {"cell": 3, "doubts": ["Some of these results are doubtful; see the notes after them."], "solution_energy_eV": {"r²SCAN": 1.19, "PBEsol": 1.02, "RPBE": 1.19}, "barrier_eV": {"r²SCAN": 1.49, "PBEsol": 1.49, "RPBE": 1.32}, "top_over_the_element_eV": {"r²SCAN": 2.68, "PBEsol": 2.51, "RPBE": 2.51}, "end_over_start_eV": {"r²SCAN": 1.0, "PBEsol": 1.08, "RPBE": 0.8}, "log10_of_the_hop's_rate_per_s": {"100 °C": {"r²SCAN": -7.3, "PBEsol": -7.2, "RPBE": -5.0, "spread": 2.3}, "400 °C": {"r²SCAN": 2.0, "PBEsol": 2.0, "RPBE": 3.3, "spread": 1.3}}, "host_settled_by_eV": {"r²SCAN": 0.33}, "in_r²SCAN": {"start's_distance_from_the_void_Å": 0.9, "at_the_start": {"neighbours": {"Si": {"count": 3, "shortest_Å": 2.48, "mean_Å": 2.52}, "Ta": {"count": 7, "shortest_Å": 2.59, "mean_Å": 3.24}, "W": {"count": 4, "shortest_Å": 2.62, "mean_Å": 2.94}}, "charge_e": -0.45, "volume_Å³": 17.4, "moment_μB": 0.0}, "host_atoms_displaced_over_1_Å_at_the_start": {"Si": 1}, "rise_in_the_cell's_pressure_on_insertion_GPa": 1.65, "estimated_change_at_a_relaxed_volume_eV": {"solution_energy": -0.08, "barrier": -0.07}, "at_the_top": {"neighbours": {"Si": {"count": 3, "shortest_Å": 2.44, "mean_Å": 2.58}, "Ta": {"count": 6, "shortest_Å": 2.54, "mean_Å": 3.0}, "W": {"count": 5, "shortest_Å": 2.92, "mean_Å": 3.19}}, "charge_e": -0.27, "volume_Å³": 17.6, "moment_μB": 0.0}, "moving_most_across_the_top": "Si, 2.4 Å from the guest", "at_the_end": {"neighbours": {"Si": {"count": 3, "shortest_Å": 2.36, "mean_Å": 2.83}, "Ta": {"count": 6, "shortest_Å": 2.67, "mean_Å": 2.91}, "W": {"count": 4, "shortest_Å": 2.56, "mean_Å": 2.86}}, "charge_e": -0.41, "volume_Å³": 17.4, "moment_μB": 0.0}, "jump_Å": 2.18, "neighbours_left_behind": 6, "other_atoms_that_moved_over_1_Å": ["Si 1.7", "Si 1.5"], "band": [[0.0, 0.0], [0.1, 0.09], [0.4, 0.45], [0.8, 0.63], [1.0, 0.69], [1.3, 0.81], [1.3, 1.12], [1.4, 1.45], [1.6, 1.41], [1.9, 1.25], [2.2, 1.08]], "other_bands'_tops_eV": ["2.04 (unfinished)", "2.24 (unfinished)", "2.34 (unfinished)", "3.24 (unfinished)"], "moved_with_spin": false, "rise_in_the_cell's_pressure_from_start_to_top_GPa": 0.67}, "notes_on_the_results": {"doubts": ["The host settled by 0.3 eV around this guest, so its cell is no longer quite the one that other guests met."]}}], "run_times": ["a search for paths on the learned potential PET-MAD-S 1.6 (101 atoms): 2,778 s on 16 vCPUs (Intel Xeon).", "r²SCAN relaxations and elastic bands in our DFT code, for a guest in a void, 7 runs (101 atoms): 1,273 to 4,056 s each on 16 vCPUs (AMD EPYC 9755, Intel Xeon 6975P-C).", "searches for saddles and their ends with a learned potential, and not DFT, 7 runs (101 atoms): 38 to 113 s each on one shared H100.", "searches for lower electronic states, and single points in r²SCAN, PBEsol and RPBE, in our DFT code, 6 runs (100 to 101 atoms): 1,561 to 7,419 s each on 16 vCPUs (AMD EPYC, AMD EPYC 9755, Intel Xeon, Intel Xeon 6975P-C).", "r²SCAN relaxations and elastic bands in our DFT code, for a guest in a void, 8 runs (101 atoms): 30 to 109 s each on one H100.", "searches for lower electronic states, and single points in r²SCAN, PBEsol and RPBE, in our DFT code, 3 runs (100 to 101 atoms): 45 to 123 s each on one H100.", "a search for paths on the learned potential PET-MAD-S 1.6, 2 runs (101 atoms): 3,307 to 3,690 s each on 4 vCPUs (AMD EPYC).", "r²SCAN relaxation of an element's crystal in our DFT code (1 atoms): 9 s on 8 vCPUs (AMD EPYC).", "PBEsol relaxation of an element's crystal in our DFT code (1 atoms): 7 s on 8 vCPUs (AMD EPYC).", "RPBE relaxation of an element's crystal in our DFT code (1 atoms): 8 s on 8 vCPUs (AMD EPYC).", "searches for lower electronic states, and single points in r²SCAN, PBEsol and RPBE, in our DFT code, 2 runs (100 atoms): 38 to 43 s each on one H200."]}